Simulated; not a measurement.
{"title": "Selective deposition: a molecule's loss from a full layer of Hhfac [hexafluoroacetylacetone (enol)] on amorphous Al₂O₃ with 7.2 OH per nm², by heat", "notation": "A star marks what is bound to the surface. Where an atom or a bond is called the face's, it may be the layer's.", "scope": "Only a few sorts of loss were searched, and “the by-product” is whatever leaves the layer. The molecule's going back as it came isn't among them. A step that takes a proton of the face's was tried only for a molecule with one nearby. No other isomer of what leaves was searched.", "series": [{"series": "Selective deposition: a molecule's loss from a layer of Hhfac [hexafluoroacetylacetone (enol)] on each surface, by heat", "what_changes": "the surface"}, {"series": "Selective deposition: a molecule's loss from a layer of each inhibitor on amorphous Al₂O₃ with 7.2 OH per nm², by heat", "what_changes": "the inhibitor"}], "method": {"slab": "The slab was cut from a glass that the learned potential PET-MAD-S 1.6 quenched from the melt, and that r²SCAN+rVV10 relaxed to zero stress. Its lower part is held, and carries three split water molecules. That potential placed the water, and annealed the slab, and r²SCAN+rVV10 then chose among several forms. It carries a layer of C₅HO₂F₆ from Hhfac, held by O–Al bonds, in place of some of the face's OH (Hhfac + OH* → C₅HO₂F₆* + H₂O), with 3 in the cell, or 2.7 per nm². Learned potentials proposed that packing, and it's full by our own criterion. For each sort of loss up to three molecules were tried, from the half that the potential finds better held (or the nearest pairs, for a disulfide), and the easiest is given. A weaker one may go sooner, and the last ones later. For this record DFT relaxed all but the 52 held atoms of the slab's 147 (Al₃₆C₁₅H₁₄O₆₄F₁₈), in a periodic cell of 10.36 by 10.70 Å at 90° (1.11 nm²) that is 30 Å high.", "dft": "Plane-wave PAW DFT, with a cutoff of 570 eV (around which the plane waves fade out), the Γ point alone, Gaussian smearing of 0.01 eV and a dipole correction. Each gas is one molecule in a box, at the same cutoff. Structures were converged on r²SCAN+rVV10's own forces, to 0.03 eV/Å unless a doubt says otherwise, by our optimiser, in which a learned potential only chooses the next point. Each energy is then a single point with a search for lower electronic states, magnetic ones included. The values in HSE06-D3(BJ), optB88-vdW, rev-vdW-DF2 and ωB97M-V are such single points on r²SCAN+rVV10's structures, and not those methods' own minima or saddles.", "search_for_reactions": "The sorts of reaction were chosen by rule, from the molecule's groups and the face's sites. Each was searched with the potential PET-MAD (PET-MAD-S 1.6, learned from r²SCAN without spin), with D3(BJ) added, from many conformers at a few sites of each kind, by climbing from half-made bonds and by driving them. DFT followed the likeliest paths of the likeliest sorts, going by their tops and by how firmly their products are held. A product is its own path's, and a lower one may lie at another site. A saddle has a negative curvature in DFT, and was followed down on both sides. No barrier was searched for between the layer and a path's own start. A lower path, or another reaction altogether, may exist.", "warnings": "The optimiser's points go through the program's interface for dynamics, which can warn of a trajectory's energy whenever the search jumps to an unrelated structure. A real change of electronic state at a given structure shows against its single point, and is then listed as a doubt.", "states": "All of these are r²SCAN+rVV10's, unless a key names another method. An atom's number is its place in the cell, and a bonded neighbour is any atom within about 1.3 times the sum of the covalent radii, which at a saddle can be a mere contact. Energies count from the surface before the step, with any arriving gas far away. An imaginary wavenumber is from DFT's curvature along a direction that the optimiser's model gave, so its size is a lower limit. A slab's gap and edges are those of the whole thin slab at its k-points, surface states and underside included, so they aren't the material's own. Where a molecule has no bound empty level, its LUMO is a state of its box. The dipole is the whole cell's, and is positive where its positive end is on top. Lists of vibrations hold the other atoms still, and so can give a smaller imaginary one. Positions are those of the molecule and the atoms that hold it, with the vacuum along +z."}, "known_errors": ["This method's transition states missed our check against measurements: r²SCAN+rVV10 put 18 of 19, mostly of small molecules on silicon and metals, lower against the gas than experiments do, and was off by 0.38 eV on average (76% of their mean size, or 3.7 decades in a rate at 250 °C), and rev-vdW-DF2 by 0.30 eV (59%). A second check judged r²SCAN+rVV10's mean errors by pass marks that we fixed beforehand. Its measurements are mostly of small molecules, and its desorptions mostly of weakly bound ones, near 200 K. The 55 free-energy barriers to desorption from metals were 22% off, mostly too high, which passes, but is no better than guessing one value for all (rev-vdW-DF2 was 30% off, mostly too low, and misses). Without Au and Ag r²SCAN+rVV10's error is 32%, which would miss. The 31 on bare oxides and graphite were 18% off, which passes (rev-vdW-DF2 was 29% off, and misses). The 20 prefactors of desorption were 1.5 decades off, mostly too high, which only just passes, but is no better than guessing one value for all. The 16 free-energy barriers to a first reaction on metals were 26% off, mostly too low, which misses (rev-vdW-DF2 was 26% off, mostly too low, and misses). The 14 free-energy barriers to a layer's decomposition on metals were 51% off, mostly too high, which misses, and is no better than guessing one value for all (rev-vdW-DF2 was 50% off, and misses). The worst was four times too high, in a perfect layer that left its fragments no free site, and 3 more layers gave no value. The 10 chances that a precursor reacts at a collision were 4.2 decades off, too high in 8, which misses, and is no better than guessing one value for all (rev-vdW-DF2 was 4.0 decades off, too high in 8, and misses). About half of those references are our estimates from the dose that saturates a face, whereas the calculation is for its best site. The 12 chances that H₂ or CH₄ reacts at a collision with a metal were 1.6 decades off, too high in 12, which passes (rev-vdW-DF2 was 1.0 decades off, too high in 10, and passes). The 43 full layers' densities were 27% off, which misses. On metals the outcome was right for 42 of 43 molecules that react on heating, and 18 of 27 that leave whole, which misses. Another 5 of its slowest cases hadn't ended. No rate was checked for a precursor of Mo, Ru or Hf, on a native oxide, or for any precursor on a layer.", "Outside the rates, energies are electronic ones, extrapolated to no smearing, with no zero-point, thermal or entropy terms and no spin–orbit coupling. They hold for this slab and coverage, and the slab's size wasn't varied for this case.", "The layer is one small, perfect patch, and its neighbours' rearranging adds noise to every energy. A molecule beside a gap, a step or an earlier loss may go much sooner. One that has made further bonds to the face or to its neighbours, which this layer leaves out, may go much later.", "These are calculated steps on ideal slabs, and no forecast of whether or where a film grows, even where the methods agree. A rule that we built on such steps called 22 of 50 published cases of selective deposition rightly (44%), where always saying “no selectivity” gets 25.", "The Al₂O₃ slab isn't in its lowest form. The values here count from the slab as it was prepared, unless they say otherwise."], "doubts": ["This is one patch of 1.1 nm² of one glass, whose sites differ from each other and from other patches'.", "Some of these results are doubtful; see the notes after them."], "reactions": [{"sort": "leaving with a proton of the face's", "equation": "C₅HF₆O₂* + H* → Hhfac", "reacting_bonds": {"where_the_path's_search_began": "with the proton of an OH bonded to two Al, for the first molecule that was tried", "bonds_to_form": ["H103–O124"], "bonds_to_break": ["O82–H103"], "bonds_free_to_break_or_stay": ["O124–Al73"]}, "outcome": "One saddle was found on the path.", "values": [{"quantity": "energy of the highest saddle, from the surface before it", "eV": {"r²SCAN+rVV10": 1.18, "HSE06-D3(BJ)": 1.16, "optB88-vdW": 1.08, "rev-vdW-DF2": 1.04, "ωB97M-V": 1.19}, "agreement": "The slab's 5 methods with dispersion agree on the sign, and span 0.15 eV, or 13% of r²SCAN+rVV10's value."}, {"quantity": "reaction energy with all the products on the surface, from the surface before it", "eV": {"r²SCAN+rVV10": 1.09, "HSE06-D3(BJ)": 1.06, "optB88-vdW": 0.98, "rev-vdW-DF2": 0.94, "ωB97M-V": 1.07}, "agreement": "The slab's 5 methods with dispersion agree on the sign, and span 0.15 eV, or 14% of r²SCAN+rVV10's value."}, {"quantity": "reaction energy with the by-product in the gas, from the surface before it", "eV": {"r²SCAN+rVV10": 2.05, "HSE06-D3(BJ)": 1.59, "optB88-vdW": 2.02, "rev-vdW-DF2": 1.56, "ωB97M-V": 2.05}, "agreement": "The slab's 5 methods with dispersion agree on the sign, and span 0.49 eV, or 24% of r²SCAN+rVV10's value."}, {"quantity": "desorption energy of the by-product, which includes the surface's relaxation afterwards, with no barrier searched for", "eV": {"r²SCAN+rVV10": 0.96, "HSE06-D3(BJ)": 0.53, "optB88-vdW": 1.04, "rev-vdW-DF2": 0.62, "ωB97M-V": 0.98}, "agreement": "The slab's 5 methods with dispersion agree on the sign, and span 0.51 eV, or 53% of r²SCAN+rVV10's value."}], "states": [{"state": "the path's start", "is": "a minimum", "energy_eV": 0.0, "lengths_Å": {"H103–O124": 2.25, "O82–H103": 0.99, "O124–Al73": 1.83}}, {"state": "the saddle", "is": "a saddle", "energy_eV": 1.18, "lengths_Å": {"H103–O124": 1.07, "O82–H103": 1.49, "O124–Al73": 2.24}, "angles_deg": {"O82–H103–O124": 129, "Al73–O124–H103": 75}, "imaginary_wavenumber_per_cm": 431, "bonded_neighbours_Å": {"Al73": "O82 1.76, O57 1.82, O85 1.85, O76 1.86, O124 2.24", "O82": "Al73 1.76, Al88 1.79", "H103": "O124 1.07", "O124": "H103 1.07, C123 1.31, Al73 2.24"}, "bader_charges_e": {"Al73": 2.59, "O82": -1.62, "H103": 0.67, "O124": -1.28}, "gap_eV": {"r²SCAN+rVV10": 3.15, "HSE06-D3(BJ)": 4.04}, "dipole_e_Å": -0.5}, {"state": "the path's end", "is": "a minimum", "energy_eV": 1.1, "lengths_Å": {"H103–O124": 1.0, "O82–H103": 2.17, "O124–Al73": 2.51}, "bonded_neighbours_Å": {"Al73": "O82 1.72, O57 1.82, O85 1.85, O76 1.87", "O82": "Al73 1.72, Al88 1.76", "H103": "O124 1.00", "O124": "H103 1.00, C123 1.31"}, "bader_charges_e": {"Al73": 2.58, "O82": -1.67, "H103": 0.68, "O124": -1.22}, "gap_eV": {"r²SCAN+rVV10": 2.94, "HSE06-D3(BJ)": 4.02}, "dipole_e_Å": -0.31}, {"state": "the surface after the step", "is": "a minimum", "bonded_neighbours_Å": {"Al73": "O82 1.70, O57 1.80, O85 1.84, O76 1.86", "O82": "Al73 1.70, Al88 1.75"}, "bader_charges_e": {"Al73": 2.58, "O82": -1.68}, "gap_eV": {"r²SCAN+rVV10": 3.03, "HSE06-D3(BJ)": 3.99}, "band_edges_from_the_vacuum_eV": {"r²SCAN+rVV10": {"highest_filled": -7.01, "lowest_empty": -3.99}, "HSE06-D3(BJ)": {"highest_filled": -7.62, "lowest_empty": -3.63}}, "dipole_e_Å": -0.42}, {"state": "the leaving gas", "is": "a molecule of C₅H₂O₂F₆", "lengths_Å": {"H103–O124": 1.01}, "bonded_neighbours_Å": {"H103": "O124 1.01", "O124": "H103 1.01, C123 1.31"}, "bader_charges_e": {"H103": 0.65, "O124": -1.16}, "homo_lumo_gap_eV": {"r²SCAN+rVV10": 3.76, "HSE06-D3(BJ)": 4.67}}], "vibrations_at_its_top": {"method": "r²SCAN+rVV10, harmonic, with imaginary wavenumbers written as negative", "moving_atoms": "C5H3F6O3", "zero_point_energy_less_the_reactants_eV": -0.11, "wavenumbers_per_cm": [3655, 3224, 2246, 1736, 1613, 1469, 1338, 1258, 1210, 1193, 1144, 1130, 1118, 1094, 1075, 971, 839, 827, 783, 772, 756, 742, 718, 672, 643, 570, 563, 558, 523, 506, 442, 436, 380, 340, 338, 311, 265, 250, 238, 171, 145, 123, 94, 78, 68, 67, 60, 58, 48, 38, -358]}, "positions_Å": {"the saddle": "O57 2.76 8.54 12.96; Al73 2.78 8.29 14.76; O76 3.56 6.60 14.87; O82 1.11 8.00 15.23; O85 3.69 9.87 15.04; Al88 -0.23 7.00 14.58; H103 1.59 8.16 16.64; O120 0.16 8.59 18.23; C121 0.80 8.55 19.27; C122 2.20 8.25 19.36; C123 2.97 8.15 18.24; O124 2.59 8.27 17.00; C125 4.45 7.84 18.35; F126 4.93 8.12 19.57; F127 5.16 8.52 17.45; F128 4.65 6.53 18.12; C129 0.11 8.86 20.62; F130 0.34 7.88 21.51; F131 0.61 10.00 21.13; F132 -1.20 9.01 20.48; H133 2.67 8.16 20.32", "the surface after the step": "O57 2.78 8.56 12.91; Al73 2.78 8.28 14.69; O76 3.60 6.61 14.89; O82 1.20 7.97 15.21; O85 3.70 9.81 15.12; Al88 -0.14 7.01 14.62"}}], "rates": {"about": "Rates are by transition-state theory, from each named method's energies on r²SCAN+rVV10's structures, with a value for each temperature. The spread is the range of the methods' logarithms. rev-vdW-DF2 and optB88-vdW are close kin, so their agreement shows little. Gases are ideal, with their translation, rigid rotation, symmetry number and spin. Calculated vibrations are r²SCAN+rVV10's harmonic ones, of the whole molecule and of the surface's light atoms that it engages. A small imaginary one counts as real, and any under 50 cm⁻¹ is raised to that. Every site is taken to cover 0.2 nm², to match the calculated one, to ignore its neighbours and to trap each molecule that strikes it while it's empty. Desorption follows from that by detailed balance. “At once” marks a constant over kT/h, about 10¹³ s⁻¹, where this theory fails and no spread is given. A reaction's rate is how fast an unreacted site is converted for good, if that were its only reaction. A layer's group that leaves as a molecule counts as lost only once it's in the gas. Tunnelling, other conformers and a weakly bound molecule's free gliding are left out, so the spread isn't the whole error. These are single steps on an ideal face, and not rates of growth.", "celsius": [150, 250, 350, 450], "reactions": [{"equation": "C₅HF₆O₂* + H* → Hhfac", "vibrations": "calculated", "over_its_transition_state": {"log10_prefactor_per_second_at_250_C": 13.4, "arrhenius_activation_energy_eV_at_250_C": {"r²SCAN+rVV10": 1.1, "rev-vdW-DF2": 0.96, "optB88-vdW": 1.0, "HSE06-D3(BJ)": 1.08, "ωB97M-V": 1.11}, "log10_rate_constant_per_second": {"r²SCAN+rVV10": [0.3, 2.8, 4.5, 5.7], "rev-vdW-DF2": [1.9, 4.1, 5.6, 6.7], "optB88-vdW": [1.5, 3.7, 5.3, 6.4], "HSE06-D3(BJ)": [0.6, 3.0, 4.7, 5.9], "ωB97M-V": [0.2, 2.7, 4.4, 5.7], "spread": [1.7, 1.4, 1.2, 1.0]}}, "log10_reverse_rate_constant_per_second": {"r²SCAN+rVV10": [12.5, 12.6, 12.6, 12.6], "rev-vdW-DF2": [12.3, 12.4, 12.4, 12.5], "optB88-vdW": [12.3, 12.4, 12.4, 12.5], "HSE06-D3(BJ)": [12.4, 12.4, 12.5, 12.5], "ωB97M-V": [12.1, 12.2, 12.3, 12.4], "spread": [0.4, 0.4, 0.3, 0.2]}, "desorption_of_its_by_product": {"log10_prefactor_per_second_at_250_C": 18.1, "arrhenius_activation_energy_eV_at_250_C": {"r²SCAN+rVV10": 0.85, "optB88-vdW": 0.93, "ωB97M-V": 0.87}, "log10_rate_constant_per_second": {"r²SCAN+rVV10": [8.0, 9.9, 11.2, 12.1], "rev-vdW-DF2": [12.0, "at once", "at once", "at once"], "optB88-vdW": [7.0, 9.1, 10.6, 11.6], "HSE06-D3(BJ)": ["at once", "at once", "at once", "at once"], "ωB97M-V": [7.7, 9.7, 11.1, 12.0]}}, "log10_rate_per_site_per_second": {"r²SCAN+rVV10": [-4.3, 0.2, 3.1, 5.1], "rev-vdW-DF2": [1.5, 4.1, 5.6, 6.7], "optB88-vdW": [-3.9, 0.5, 3.4, 5.5], "HSE06-D3(BJ)": [0.5, 3.0, 4.7, 5.9], "ωB97M-V": [-4.2, 0.2, 3.2, 5.2], "spread": [5.8, 3.9, 2.5, 1.6]}}]}, "notes_on_the_results": {"doubts": ["The layer is crowded, in that its weakest molecule gains 0.9 eV less than a lone one in r²SCAN+rVV10. Any one molecule's loss can relieve that, so a fast loss may only thin the layer."]}, "run_times": ["r²SCAN+rVV10 relaxation, with the learned potential PET-MAD choosing the steps, 2 runs (132 to 147 atoms): 143 to 154 s each on 16 vCPUs (AMD EPYC, Intel Xeon).", "r²SCAN+rVV10 single point, with a search for lower electronic states, 7 runs (132 to 147 atoms): 49 to 94 s each on 16 vCPUs (AMD EPYC, Intel Xeon).", "search for the step's paths with the learned potential PET-MAD and D3(BJ) (147 atoms): 5,060 s on 32 vCPUs (AMD EPYC).", "r²SCAN+rVV10 search for saddles and their ends in the DFT code, with the learned potential PET-MAD choosing the steps (147 atoms): 490 s on 16 vCPUs (AMD EPYC).", "r²SCAN+rVV10 relaxation of a molecule in the DFT code, with the learned potential PET-MAD choosing the steps (15 atoms): 106 s on 8 vCPUs (Intel Xeon).", "r²SCAN+rVV10 single point of a molecule in the DFT code, with a search for lower electronic states (15 atoms): 107 s on 8 vCPUs (Intel Xeon).", "rev-vdW-DF2 single point of a molecule in the DFT code, with a search for lower electronic states (15 atoms): 76 s on 8 vCPUs (Intel Xeon).", "optB88-vdW single point of a molecule in the DFT code, with a search for lower electronic states (15 atoms): 75 s on 8 vCPUs (Intel Xeon).", "HSE06-D3(BJ) single point of a molecule in the DFT code, with a search for lower electronic states (15 atoms): 48 s on 16 vCPUs (Intel Xeon).", "ωB97M-V single point of a molecule in the DFT code, with a search for lower electronic states (15 atoms): 103 s on 16 vCPUs (AMD EPYC).", "rev-vdW-DF2 single point, with a search for lower electronic states (147 atoms): 165 s on 16 vCPUs (Intel Xeon).", "optB88-vdW single point, with a search for lower electronic states (147 atoms): 32 s on 16 vCPUs (AMD EPYC).", "HSE06-D3(BJ) single point, with a search for lower electronic states (147 atoms): 238 s on 16 vCPUs (AMD EPYC).", "ωB97M-V single point, with a search for lower electronic states (147 atoms): 33 s on one H100.", "rev-vdW-DF2 single points on 3 structures in the DFT code, with a search for lower electronic states (147 atoms): 164 s on 16 vCPUs (Intel Xeon).", "optB88-vdW single points on 3 structures in the DFT code, with a search for lower electronic states (147 atoms): 181 s on 16 vCPUs (Intel Xeon).", "HSE06-D3(BJ) single points on 3 structures in the DFT code, with a search for lower electronic states (147 atoms): 769 s on 16 vCPUs (Intel Xeon).", "ωB97M-V single points on 3 structures in the DFT code, with a search for lower electronic states (147 atoms): 2,959 s on 16 vCPUs (Intel Xeon).", "r²SCAN+rVV10 force constants by finite differences in the DFT code, 9 runs (132 to 147 atoms): 59 to 2,601 s each on 16 vCPUs (AMD EPYC, Intel Xeon).", "r²SCAN+rVV10 force constants by finite differences in the DFT code (15 atoms): 834 s on 8 vCPUs (Intel Xeon)."]}